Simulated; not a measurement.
{"conductor": "RuAl (CsCl type)", "boundary": "Σ3 (111)[1-10] symmetric tilt boundary", "disorientation_deg": 60.0, "guest": "Ta in place of Ru", "series": ["The resistance that guests add to the Σ3 (111)[1-10] symmetric tilt boundary of RuAl (CsCl type)", "The resistance that Ta adds to conductors' grain boundaries"], "method": "Landauer transmission at zero bias between two semi-infinite perfect crystals, from plane-wave PAW DFT in our DFT code, in r²SCAN, PBEsol and LAK (the meta-GGA of Lebeda, Aschebrock and Kümmel), all on one structure. The junction's potential comes from a slab of 54 atoms, with about 15 Å or more of each crystal, k-points that span 38 Å or more, a Gaussian smearing of 0.1 eV and no search for lower electronic states. Each crystal's potential comes from a bulk run of its own. The plane waves fade out smoothly around 450 eV in r²SCAN, 360 eV in PBEsol and 570 eV in LAK. The conductance per area, G, is averaged over the electrons' energies at 300 K, with the atoms at rest, and is summed over 1,316 inequivalent k-points in r²SCAN, which the program refined. With G₁ and G₂ the perfect crystals' ballistic conductances, the specific resistance is 1/G − (1/G₁ + 1/G₂)/2, a formula that takes the arriving electrons' directions to be randomised. 1 fΩ m² is 10⁻¹⁵ Ω m². Those sizes and methods are of the cell with 6.49 guests per nm². The clean boundary has the same cutoffs, in its own repeat.", "structure_found_by": "The clean boundary is flat, ordered and at 0 K. 1,140 trials on interatomic potentials, ranked by the learned potential PET-MAD, proposed its forms, at the crystal's own composition. r²SCAN relaxed the best in a periodic bicrystal, whose boundaries are about 12 Å apart, and this is the lowest that ended soundly, or the simplest that ties with it. It was then set between two perfect crystals at r²SCAN's lattice, which were held at the offset of that bicrystal's grains, and r²SCAN relaxed the 19 Å between them again, in a slab with about 7 Å or more of each. At 1.62 guests per nm², a learned potential proposed the guest's sites, r²SCAN relaxed 2 of them, and the lowest sound one was taken. Each denser cell starts from that site in a smaller repeat, with no new search, so it needn't be the lowest form at its coverage, and whether it would form wasn't calculated. Every cell was relaxed as a bicrystal with guests at one of its two boundaries, whose grains could part and slide, and then between perfect crystals as the clean one was. The guests are an ordered array, and not a random one. The dilute guest had no moment over 0.1 μB, so no cell has spin.", "tests": "On 15 ordered grain boundaries in 11 conductors, 25 Å of each crystal in the slab changed the resistance by at most 0.5%. Relaxing a region about 10 Å thicker around each of those boundaries changed its resistance by at most 2%. As a second code, SIESTA with TBtrans repeated 200 of our smaller ordered boundaries in PBEsol, on the same structures and by the same formula. Of those, 95 had a guest, and 183 were drawn at random. It gave no result on 2 more. Our DFT code's whole resistance differed from SIESTA's by a median 1.3%, and by at most 20%. In seven null tests, in which the guest was the host's own atom in a shaken supercell, the resistance came within 1.5% of the clean boundary's, and our margin for a real change is twice that. Without the refined run, what the guests add in the main method moved by a median 0.2% of the clean boundary's resistance, and by at most 3%, in 51 cells of 19 cases. A null test at copper's coherent twin was then 3.6% off, so without that run the margin is 7% at a boundary that reflects under a tenth.", "lab_check": "We found no usable measurement of what a known amount of an impurity adds to a boundary's resistance. On elemental metals' clean boundaries this method missed its lab check, as in earlier studies, since real polycrystals resisted up to several times as much.", "the_dilute_site": {"about": "In r²SCAN, PBEsol and RPBE, on r²SCAN's structures, scaled to each method's lattice, at a fixed length and at 0 K. A negative energy favours the boundary over the guest's lowest such site in the bulk. In 20 tests, twice the area moved such an energy by about 0.04 eV on average (3 to 6% of the mean size), and by 0.2 eV at most. The lab check above isn't of these energies.", "sort": "in place of Ru", "distance_from_the_boundary's_plane_A": 1.24, "segregation_energy_eV": {"r²SCAN": -0.45, "PBEsol": -0.51, "RPBE": -0.48}}, "by_coverage": [{"guests_per_nm2": 1.62, "guests'_spacing_along_their_rows_and_between_those_A": [8.4, 7.3], "doubts": ["Some of these results are doubtful; see the notes after them."], "results": {"r²SCAN": {"specific_resistance_fOhm_m2": 1.66, "conductance_per_fOhm_m2": 0.4198, "perfect_crystal's_ballistic_conductance_per_fOhm_m2": 1.39, "percent_of_channels_reflected": 69.8, "program's_estimate_of_the_k_sum's_error_in_the_conductance_percent": 0.5}, "PBEsol": {"specific_resistance_fOhm_m2": 1.65, "conductance_per_fOhm_m2": 0.4218, "perfect_crystal's_ballistic_conductance_per_fOhm_m2": 1.38, "percent_of_channels_reflected": 69.5, "program's_estimate_of_the_k_sum's_error_in_the_conductance_percent": 0.7}, "LAK": {"specific_resistance_fOhm_m2": 1.7, "conductance_per_fOhm_m2": 0.4125, "perfect_crystal's_ballistic_conductance_per_fOhm_m2": 1.39, "percent_of_channels_reflected": 70.2, "program's_estimate_of_the_k_sum's_error_in_the_conductance_percent": 0.6}}, "clean_boundary's_specific_resistance_fOhm_m2": {"r²SCAN": 1.5, "PBEsol": 1.5, "LAK": 1.53}, "added_resistance_fOhm_m2": {"r²SCAN": 0.16, "PBEsol": 0.15, "LAK": 0.17}, "added_as_percent_of_the_clean": {"r²SCAN": 11, "PBEsol": 10, "LAK": 11}, "agreement": "All 3 methods with a value have it raise the resistance, by 10% to 11%.", "in_r²SCAN": {"guest's_neighbours_within_1.25_times_its_shortest_bonds_A": {"Ru": [2.4, 2.62, 2.62, 2.62], "Al": [2.66, 2.73, 2.73, 2.73, 2.84, 2.84, 2.84]}, "widening_over_the_clean_boundary_A": 0.06, "grains'_slide_from_the_start_A": 0.0, "largest_change_in_a_distance_under_3.5_A_from_the_start_A": 0.03, "guest's_Bader_charge_e": 0.79}, "notes_on_the_results": {"doubts": ["In r²SCAN and PBEsol and LAK this cell or the clean one lacks the second, refined self-consistent run, so their difference is less sure."]}}, {"guests_per_nm2": 3.24, "guests'_spacing_along_their_rows_and_between_those_A": [4.2, 7.3], "doubts": ["Some of these results are doubtful; see the notes after them."], "results": {"r²SCAN": {"specific_resistance_fOhm_m2": 2.07, "conductance_per_fOhm_m2": 0.3589, "perfect_crystal's_ballistic_conductance_per_fOhm_m2": 1.39, "percent_of_channels_reflected": 74.1, "program's_estimate_of_the_k_sum's_error_in_the_conductance_percent": 0.8}, "PBEsol": {"specific_resistance_fOhm_m2": 2.02, "conductance_per_fOhm_m2": 0.3652, "perfect_crystal's_ballistic_conductance_per_fOhm_m2": 1.39, "percent_of_channels_reflected": 73.7, "program's_estimate_of_the_k_sum's_error_in_the_conductance_percent": 0.7}, "LAK": {"specific_resistance_fOhm_m2": 2.13, "conductance_per_fOhm_m2": 0.351, "perfect_crystal's_ballistic_conductance_per_fOhm_m2": 1.39, "percent_of_channels_reflected": 74.7, "program's_estimate_of_the_k_sum's_error_in_the_conductance_percent": 0.8}}, "clean_boundary's_specific_resistance_fOhm_m2": {"r²SCAN": 1.5, "PBEsol": 1.5, "LAK": 1.53}, "added_resistance_fOhm_m2": {"r²SCAN": 0.56, "PBEsol": 0.52, "LAK": 0.6}, "added_as_percent_of_the_clean": {"r²SCAN": 37, "PBEsol": 35, "LAK": 39}, "agreement": "All 3 methods with a value have it raise the resistance, by 35% to 39%.", "in_r²SCAN": {"guest's_neighbours_within_1.25_times_its_shortest_bonds_A": {"Ru": [2.38, 2.66, 2.66, 2.77], "Al": [2.7, 2.7, 2.71, 2.73, 2.82, 2.82, 2.85]}, "widening_over_the_clean_boundary_A": 0.14, "grains'_slide_from_the_start_A": 0.08, "largest_change_in_a_distance_under_3.5_A_from_the_start_A": 0.15, "guest's_Bader_charge_e": 0.72}, "notes_on_the_results": {"doubts": ["In r²SCAN and PBEsol and LAK this cell or the clean one lacks the second, refined self-consistent run, so their difference is less sure."]}}, {"guests_per_nm2": 6.49, "guests'_spacing_along_their_rows_and_between_those_A": [4.2, 3.7], "doubts": ["Some of these results are doubtful; see the notes after them."], "results": {"r²SCAN": {"specific_resistance_fOhm_m2": 3.71, "conductance_per_fOhm_m2": 0.2258, "perfect_crystal's_ballistic_conductance_per_fOhm_m2": 1.39, "percent_of_channels_reflected": 83.7, "program's_estimate_of_the_k_sum's_error_in_the_conductance_percent": 0.8}, "PBEsol": {"specific_resistance_fOhm_m2": 3.23, "conductance_per_fOhm_m2": 0.2528, "perfect_crystal's_ballistic_conductance_per_fOhm_m2": 1.39, "percent_of_channels_reflected": 81.7, "program's_estimate_of_the_k_sum's_error_in_the_conductance_percent": 0.9}, "LAK": {"specific_resistance_fOhm_m2": 4.29, "conductance_per_fOhm_m2": 0.1997, "perfect_crystal's_ballistic_conductance_per_fOhm_m2": 1.39, "percent_of_channels_reflected": 85.6, "program's_estimate_of_the_k_sum's_error_in_the_conductance_percent": 0.5}}, "clean_boundary's_specific_resistance_fOhm_m2": {"r²SCAN": 1.5, "PBEsol": 1.5, "LAK": 1.53}, "added_resistance_fOhm_m2": {"r²SCAN": 2.2, "PBEsol": 1.74, "LAK": 2.76}, "added_as_percent_of_the_clean": {"r²SCAN": 147, "PBEsol": 116, "LAK": 181}, "agreement": "All 3 methods with a value have it raise the resistance, by 116% to 181%.", "in_r²SCAN": {"guest's_neighbours_within_1.25_times_its_shortest_bonds_A": {"Ru": [2.39, 2.73, 2.73, 2.73], "Al": [2.75, 2.75, 2.75, 2.84, 2.84, 2.84, 2.87]}, "widening_over_the_clean_boundary_A": 0.42, "grains'_slide_from_the_start_A": 0.01, "largest_change_in_a_distance_under_3.5_A_from_the_start_A": 0.27, "guest's_Bader_charge_e": 0.92}, "notes_on_the_results": {"doubts": ["In r²SCAN and PBEsol and LAK this cell or the clean one lacks the second, refined self-consistent run, so their difference is less sure."]}}], "the_boundary": {"about": "In r²SCAN, for the clean boundary in the periodic bicrystal. A bond joins unlike atoms within 3.23 Å. An atom is disturbed if its neighbours lie, as a root mean square, over a tenth of the shortest bond from their places in either grain.", "lattice_constants_A": [2.983, 2.983, 2.983], "energy_J_m2": 1.557, "excess_volume_A3_per_A2": 0.43, "repeat's_area_A2": 15.4, "the_boundary's_plane_is": "a mirror", "disturbed_atoms_per_nm2": 32.4, "net_bonds_missing_per_nm2": 13.0, "shortest_distances_A": {"bicrystal": {"Al–Al": 2.92, "Al–Ru": 2.49, "Ru–Ru": 2.32}, "bulk": {"Al–Al": 2.98, "Al–Ru": 2.58, "Ru–Ru": 2.98}}}, "structure_at_6.49_guests_per_nm2": {"guest's_place_among_the_atoms_between_counted_from_0": 8, "repeat_in_the_plane_A": [[4.2186, 0.0, 0.0], [2.1093, 3.6535, 0.0]], "lower_crystal": {"fills_the_heights_below_A": 4.052, "vectors_A": [[-2.1093, 3.6535, 0.0], [-4.2186, 0.0, 0.0], [-2.1093, 1.2178, 1.7223]], "atoms_A": [["Ru", 2.109, 0.002, 6.205], ["Al", 2.109, 0.002, 8.788]]}, "atoms_between_A": [["Ru", 2.109, 2.438, 4.475], ["Al", 4.218, 1.22, 5.337], ["Ru", 2.109, 0.002, 6.257], ["Al", 2.109, 2.438, 7.025], ["Ru", 4.218, 1.22, 7.984], ["Al", 2.109, 0.002, 8.729], ["Al", 4.218, 1.22, 10.326], ["Ru", 2.109, 2.438, 10.374], ["Ta", 2.109, 0.002, 11.603], ["Al", 2.109, 2.438, 13.057], ["Ru", 2.109, 0.002, 13.99], ["Al", 4.218, 1.22, 14.792], ["Ru", 2.109, 2.438, 15.539], ["Al", 2.109, 0.002, 16.624], ["Ru", 4.218, 1.22, 17.363], ["Al", 2.109, 2.438, 18.225], ["Ru", 2.109, 0.002, 19.141], ["Al", 4.219, 1.22, 19.954], ["Ru", 2.109, 2.437, 20.836], ["Al", 2.11, 0.002, 21.71]], "upper_crystal": {"fills_the_heights_above_A": 22.128, "vectors_A": [[2.1093, -3.6535, 0.0], [4.2186, 0.0, 0.0], [2.1093, -1.2178, 1.7223]], "atoms_A": [["Ru", 2.11, 0.002, 19.114], ["Al", 2.11, 0.002, 21.698]]}}, "run_times": ["r²SCAN relaxation between two leads, in our DFT code, 2 runs (36 to 37 atoms): 12 to 104 s each on 16 vCPUs (AMD EPYC).", "r²SCAN relaxation of a bicrystal and its third vector, in our DFT code, 2 runs (112 atoms): 30 to 61 s each on 32 vCPUs (AMD EPYC, Intel Xeon).", "r²SCAN relaxation between two leads, in our DFT code, 2 runs (74 to 148 atoms): 115 to 188 s each on 32 vCPUs (AMD EPYC).", "r²SCAN transmission in our DFT code, 2 runs (110 to 220 atoms): 2,550 to 4,156 s each on 32 vCPUs (AMD EPYC, Intel Xeon).", "PBEsol transmission in our DFT code, 2 runs (110 to 220 atoms): 1,250 to 2,660 s each on 32 vCPUs (AMD EPYC, Intel Xeon).", "LAK transmission in our DFT code, 2 runs (110 to 220 atoms): 1,434 to 3,672 s each on 32 vCPUs (AMD EPYC, Intel Xeon).", "r²SCAN transmission in our DFT code, 2 runs (54 to 55 atoms): 186 to 996 s each on 16 vCPUs (Intel Xeon).", "PBEsol transmission in our DFT code, 2 runs (54 to 55 atoms): 139 to 1,222 s each on 16 vCPUs (Intel Xeon, Intel Xeon 6975P-C).", "LAK transmission in our DFT code, 2 runs (54 to 55 atoms): 338 to 812 s each on 16 vCPUs (AMD EPYC, Intel Xeon).", "r²SCAN relaxation of a bicrystal and its third vector, in our DFT code, 4 runs (28 to 56 atoms): 13 to 79 s each on 16 vCPUs (AMD EPYC, Intel Xeon)."]}